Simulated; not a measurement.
{"formula": "Ba2CaGa2", "space_group": "R-3m", "property": "relaxed structure and formation energy", "method": {"name": "r²SCAN", "program": "dft", "known_error": "On alloys and other crystals with few anions or none in our tests, it missed measured formation enthalpies by 0.05 eV per atom and volumes by 1.5% on average. Its competing phases and elements may have used any of our builds. Put on one zero, their energies agreed within 0.13 meV per atom in nine of ten, but about one magnetic run in fifty ended in another state."}, "notes": ["A learned potential took the relaxation's first steps, and DFT finished it. No distortion of lower symmetry was looked for, except any that an order of spins or orbitals brings, so the crystal may be unstable against one.", "The hull is built from a list of measured and predicted phases of these elements, in the same method. Most of those were relaxed by a learned potential and then loosely by DFT, which in a few left the potential's cell as it was.", "The states at the Fermi level are averaged over about 0.1 eV.", "The formation energy is relative to bcc Ba, fcc Ca and α-Ga.", "Our list of phases has no other structure of this formula, so none was compared."], "values": {"formation_energy_eV_per_atom": -0.374, "energy_above_hull_meV_per_atom": 49, "cohesive_energy_eV_per_atom": 2.74, "band_gap_eV": 0.0, "states_at_fermi_level_per_eV_per_atom": 0.46, "unenhanced_sommerfeld_coefficient_mJ_per_K2_per_mol_of_atoms": 1.09, "density_g_per_cm3": 4.41, "volume_Å3_per_atom": 34.17, "magnetic_order": "none", "dimensions_of_bonding": 3, "is_polar": false, "nearest_neighbours_Å": {"Ga–Ga": 2.51, "Ba–Ga": 3.33, "Ca–Ga": 3.74}, "neighbours": {"Ba": "4 Ga (3 at 3.33 and 1 at 3.52 Å), 4 Ca (3 at 3.79 and 1 at 4.12 Å) and 3 Ba at 4.06 Å [3 more Ga at 4.11 Å]", "Ca": "6 Ga at 3.74 Å and 8 Ba (6 at 3.79 and 2 at 4.12 Å)", "Ga": "1 Ga at 2.51 Å, 4 Ba (3 at 3.33 and 1 at 3.52 Å) and 3 Ca at 3.74 Å"}, "lowest_mixture_of_other_formulas": [{"formula": "Ba8Ga7", "space_group": "P2_13", "share_of_atoms": 0.689, "formation_energy_eV_per_atom": -0.468, "structure_is_from": "the Materials Project"}, {"formula": "Ca28Ga11", "space_group": "Imm2", "share_of_atoms": 0.279, "formation_energy_eV_per_atom": -0.362, "structure_is_from": "the Materials Project"}, {"formula": "Ba", "share_of_atoms": 0.033}], "energy_above_that_mixture_meV_per_atom": 49}, "structure": {"cell": {"a": 5.769, "c": 17.786}, "sites": [["Ba", "6c", 0, 0, 0.2317], ["Ca", "3a", 0, 0, 0], ["Ga", "6c", 0, 0, 0.4295]], "relaxed_in": "r²SCAN", "before_relaxation": {"source": "a calculated one from the Alexandria database", "space_group": "R-3m", "cell": {"a": 5.804, "c": 17.779}, "sites": [["Ba", "6c", 0, 0, 0.2311], ["Ca", "3a", 0, 0, 0], ["Ga", "6c", 0, 0, 0.4278]]}}, "notes_on_the_results": {"notes": ["No moments survive from a start with parallel spins."]}, "run_times": {"relaxation_and_ground_state": ["The learned potential PET-MAD, first guess at the structure, which DFT may not use (5 atoms): 10 s on 4 vCPUs (AMD EPYC).", "r²SCAN single point, 4 runs (5 atoms): from 6 s (200 k-points, light settings) to 12 s (675 k-points) on 4 vCPUs (AMD EPYC), summing to 36 s.", "r²SCAN relaxation (5 atoms, 245 k-points, 4 steps): 8 s on 4 vCPUs (AMD EPYC).", "r²SCAN single point with band energies (5 atoms, 320 k-points, bands at 165 k-points): 18 s on 4 vCPUs (AMD EPYC).", "Together these used 4.8 vCPU-minutes."]}}